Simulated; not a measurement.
{"film": "amorphous In–Ga–Sn–Zn oxide (In:Ga:Sn:Zn = 2:1:1:2)", "defect": "an oxygen vacancy", "series": "Oxygen vacancies in amorphous In–Ga–Sn–Zn oxide (In:Ga:Sn:Zn = 2:1:1:2), from site to site", "method": "Plane-wave PAW DFT in our DFT code, at the one k-point (¼, ¼, ¼) and at the film's own fixed lattice. r²SCAN found the structures, with the middle of a smooth cutoff at 330 eV in the searches and then at 540 eV. HSE06, DD-PBE0 and HISS are single points at those structures, at 510 eV. DD-PBE0 has 1/ε∞ = 0.259 of exact exchange, by the film's calculated ε∞, and HISS is a double range-separated hybrid. An even number of electrons was relaxed without spin, and then tested for a lower magnetic state in r²SCAN, but in the hybrids only at saddles with a narrow gap. \"HSE06, relaxed\" is no single point, but has each structure converged again in HSE06. At each charge DFT relaxed starting structures about the site, and for a full shell that stayed there a learned potential proposed more. The lowest form at the site was taken, which needn't be the lowest in the cell. Where hops were searched, it then settled, step by step, into any lower minimum that it reaches with its electrons kept, either over less than 0.2 eV or, if that minimum is no hop away, by a way no higher than its lowest hop. Values are for the settled form unless they say otherwise. A vacancy lies at that O site of the perfect film which is left over when all O are matched to those by the least movement, so it can move while trapped electrons stay on some of the same metals. An ionised one often settles at another site, and its main level then includes that move. Annealing, which wasn't done, would let an ionised one find lower sites and the glass close up further about it, and so raise its levels. Where no other start held two electrons, some moved metals or an O by 1 to 3 Å to make room for them, and how fast such a form arises is unknown. A formation energy has the Fermi level at the conduction edge, counts O from ½O₂ and H from ½H₂ at rest, and has Kumagai and Oba's correction for a charge's images. A level (q/q′) is the Fermi level at which those charges tie. Levels are counted from the same method's conduction edge in the perfect cell, with its atoms at rest, so a negative one is in the gap and a positive one in the band. That edge is at Γ, from a 2×2×2 mesh. Electrons that spread over more than a quarter of the atoms are the band's, and give no value. Atoms' shares and charges, lengths and harmonic wavenumbers are r²SCAN's. A free energy adds the ideal gas and three modes for each atom that comes or goes, and no other change in the film's vibrations or edges. To see whether the glass itself had relaxed, each full shell's form was undone, with any missing O put back in the best of up to 25 holes. A form one hop away wasn't, and may include such a gain. It's the end of one of the lowest few hops, and others may end lower. A metal counts as bonded to O and to H within 2.65 and 2.45 Å for In, 2.35 and 2.2 Å for Ga, 2.6 and 2.35 Å for Sn and 2.5 and 2.25 Å for Zn. A bond to O is broken or made if it passes that by 0.15 Å on both sides. Coordinates are in Å from the O, the vacant site, the H or the middle of two H.", "film's_making": "The film is modelled by 6 cubic and periodic cells of 145 atoms, with no surface and no hydrogen of their own. They're fully oxidised (In at +3, Ga at +3, Sn at +4, Zn at +2), so no cation dopes them, and they have no carriers. A learned potential cooled each from a melt, at 30 K/ps from 1,900 to 700 K, at no pressure. Its cations began mixed at random, and cells so small can't show whether they would separate. 1 more of this film's cells was dropped for beginning to crystallise. r²SCAN relaxed the cells to zero pressure, though a cube keeps a shear stress, mostly of 1 to 2 GPa, and aged them: it put a vacancy (neutral, and +2) or a proton at each O, or a hydride beside each metal atom, relaxed, undid that and relaxed again, and kept forms that were over 0.04 eV lower with no O–O or metal–metal bond. A wider search can still find lower ones. A sputtered or ALD film isn't made so, and its structure may differ.", "known_errors": "A random sample of defects was repeated, across some tens of amorphous oxides of In or Sn with various other cations. At the same structures, 34 r²SCAN levels differed in VASP by 0.03 eV, and 70 formation energies by 0.05 (root mean squares; 2 and 4% of the gap). From each method's conduction edge, 136 levels lay on average 0.53 eV higher in r²SCAN than in the RPA with G₀W₀'s edge, and 0.38 higher in HSE06 (20 and 14% of G₀W₀'s gap). DD-PBE0's and HISS's differed from the RPA's by 2 and 4% of it (root mean squares), though their gaps are 19 and 23% wider. None of those was a one-electron level, or that of a hydroxyl's own search. The following tests are of the same methods in amorphous In–Ga–Zn oxides, and not in this film. At 34 sites r²SCAN's search was repeated with twice the effort and another seed. Of their 60 forms, 49 kept their energy within 0.05 eV. Seven came out lower, by up to 0.4 eV (about 30% of r²SCAN's gap), and four higher, by up to 0.75. Forms in five compositions were relaxed again in cells eight times as large, in r²SCAN at the lower cutoff and with no new search. Some bare vacancies then gave their electrons to the band, and fell by 0.4 to 1.5 eV (30% of r²SCAN's gap or more), so the small cell can hold forms that a film wouldn't. They were all three neutral ones whose filled level lay within 0.3 eV of the conduction edge, three of 13 from there to 0.7, and seven of nine at +1 within 0.6, but none of 13 deeper forms. With electrons kept at the defect, 39 levels moved by 0.05 eV (root mean square; 4% of that gap), and 81 formation energies by 0.06, but 20 others, in which more than five atoms move over 0.5 Å, by 0.18 (15%). Where the ionised vacancy barely stays at its site, how far it settles depends on the search. ", "lab_check": "Nothing that this method gives for defects in this film has been checked against measurements. Against six measured amorphous oxides with Sn or Mg, HSE06's gaps were on average 31% too narrow, and HISS's and DD-PBE0's 12 and 15% off (root mean squares). What follows is of the same method in oxides of In, Ga and Zn alone. We found no measured thermodynamic level or formation energy of this defect in an amorphous film, so those and their trends with composition are unchecked. In crystalline ZnO, each method makes the vacancy deep, with no stable +1 charge, as is observed. Its filled level's depth there was 32% (1.0 eV) less than its absorption peak's energy in HSE06, which misses our bar of 0.8 eV, and 9 to 11% less in DD-PBE0 and HISS. With no bar set, 53 neutral vacancies' filled levels in amorphous InGaZnO₄ were compared with the mean optical depths of states in two sorts of transistor, which were put down to vacancies only by comparison with DFT. On average HSE06's were 17 and 31% too shallow, DD-PBE0's 36 and 13% too deep, and HISS's within 15%. HSE06's gap of amorphous InGaZnO₄ is 21% under measured ones, and DD-PBE0's and HISS's are 8 to 9% over.", "cell": {"atoms": "In20 Ga10 Sn10 Zn20 O85", "side_Å": 12.19, "film's_density_g/cm³": 6.36}, "site": "cell 3, site 74 (In3Sn), an O that was chosen at random, apart from its cell's others", "that_O_in_the_perfect_film": {"its_metals_(and_how_many_O_each_has)": "In at 2.09 Å (6 O), Sn at 2.09 Å (6 O), In at 2.10 Å (6 O), In at 2.23 Å (6 O)", "Bader_charge_e": -1.3, "electron's_potential_energy_over_the_mean_at_O_eV": -0.4, "atoms_within_3.5_Å_xyz": "O 0.00 0.00 0.00; In -1.16 0.38 -1.69; Sn 1.73 -0.88 -0.77; In -0.38 -1.03 1.79; In 0.66 2.02 0.68; O 2.44 1.00 -0.34; O 1.62 -1.78 1.20; O 0.18 2.44 -1.35; O 1.17 0.02 -2.59; O 0.58 0.89 2.69; O -2.41 -0.31 1.58; O -2.53 1.60 -0.61; O 0.77 -2.69 -1.25; O -1.75 -1.67 -1.98; O -1.48 -2.72 0.80"}, "cell's_gap_eV": {"r²SCAN": 1.31, "HSE06": 2.4, "DD-PBE0": 3.19, "HISS": 3.33, "HSE06, relaxed": 2.49}, "calculated_static_permittivity_in_the_correction": 14.9, "charges": [{"charge": "+2", "starting_structures": "28, of which 3 went to another place or bonding", "has_settled_at_another_O_site": {"its_metals_(and_how_many_O_each_has)": "Zn at 1.93 Å (4 O), Zn at 2.06 Å (4 O), In at 2.10 Å (6 O), In at 2.17 Å (6 O)", "Bader_charge_e": -1.28, "electron's_potential_energy_over_the_mean_at_O_eV": 0.18}, "from_the_chosen_site_Å": 2.9, "film's_change": {"furthest_move": "O by 2.80 Å", "move_over_0.5_Å": "4 O", "bonds_broken": "2 In–O and 2 Zn–O", "bonds_made": "3 In–O, 1 Sn–O and 2 Zn–O"}, "atoms_within_3.5_Å_xyz": "Zn -1.19 -1.34 -0.89; In -0.46 -0.21 2.08; O -2.07 -0.47 0.79; O -0.23 1.45 -1.83; O 0.66 -2.12 -0.79; Zn -0.29 2.51 -0.18; In 2.27 -1.11 0.27; O -0.18 1.90 1.73; O 2.40 0.20 -1.44; O 1.63 -0.82 2.23; O -0.40 -2.41 2.23; O -2.31 -0.90 -2.35; In 1.24 0.69 -3.17; O 3.04 1.19 1.20", "formation_energy_eV": {"r²SCAN": 2.66, "HSE06": 2.95, "DD-PBE0": 3.68, "HISS": 4.29, "HSE06, relaxed": 3.03}, "of_which_the_images'_correction_in_r²SCAN_eV": 0.4, "a_lower_form_one_hop_away": {"hop": "the vacancy moves", "barrier_in_r²SCAN_eV": 0.79, "formation_energy_eV": {"r²SCAN": 1.85, "HSE06": 2.04, "DD-PBE0": 2.75, "HISS": 3.19, "HSE06, relaxed": 2.11}}, "formation_energy_at_the_chosen_site,_before_it_settles_eV": {"r²SCAN": 3.99, "HSE06": 4.2, "DD-PBE0": 4.93, "HISS": 5.54, "HSE06, relaxed": 4.3}}, {"charge": "+1", "starting_structures": "4, of which 1 gave electrons to the conduction band", "trapped_electrons": {"of_the_highest_filled_level": "In with 5 O has 14% (and gains 0.28 e), Sn with 5 O has 10% (and gains 0.29 e), In with 5 O has 7% (and gains 0.15 e)", "closest_of_those_metals": "In–Sn at 3.22 Å, against 3.28 in the perfect film"}, "film's_change": {"furthest_move": "O by 0.37 Å", "bonds_broken": "1 Ga–O"}, "trapped_electrons'_Kohn–Sham_level_eV": {"r²SCAN": -0.49, "HSE06": -0.96, "DD-PBE0": -1.67, "HISS": -1.48, "HSE06, relaxed": -0.95}, "formation_energy_eV": {"r²SCAN": 3.97, "HSE06": 3.99, "DD-PBE0": 4.38, "HISS": 4.92, "HSE06, relaxed": 4.03}, "of_which_the_images'_correction_in_r²SCAN_eV": 0.11}, {"charge": "0", "starting_structures": "31", "trapped_electrons": {"of_the_highest_filled_level": "In with 4 O has 15% (and gains 0.51 e), Sn with 5 O has 10% (and gains 0.46 e), In with 5 O has 7% (and gains 0.22 e)", "closest_of_those_metals": "In–Sn at 3.03 Å, against 3.28 in the perfect film"}, "film's_change": {"furthest_move": "O by 0.38 Å", "bonds_broken": "1 Ga–O"}, "atoms_within_3.5_Å_xyz": "In -1.03 0.31 -1.51; In -0.39 -0.91 1.65; Sn 1.67 -0.87 -0.84; In 0.77 2.20 0.75; O 2.37 1.01 -0.28; O 1.56 -1.76 1.13; O 0.21 2.34 -1.27; O 0.50 0.93 2.49; O -2.42 -0.25 1.49; O 1.39 0.04 -2.71; O -2.49 1.67 -0.66; O 0.75 -2.75 -1.32; O -1.79 -1.71 -1.95; O -1.48 -2.70 0.77", "trapped_electrons'_Kohn–Sham_level_eV": {"r²SCAN": -0.4, "HSE06": -0.9, "DD-PBE0": -1.61, "HISS": -1.37, "HSE06, relaxed": -0.96}, "formation_energy_eV": {"r²SCAN": 3.84, "HSE06": 3.64, "DD-PBE0": 3.69, "HISS": 4.25, "HSE06, relaxed": 3.64}}], "level_(+2/0)_from_the_conduction_edge_eV": {"r²SCAN": 0.59, "HSE06": 0.35, "DD-PBE0": 0.01, "HISS": -0.02, "HSE06, relaxed": 0.3}, "that_level_with_the_lower_forms_one_hop_away_eV": {"r²SCAN": 1.0, "HSE06": 0.8, "DD-PBE0": 0.47, "HISS": 0.53, "HSE06, relaxed": 0.76}, "stable_charge_at_the_conduction_edge,_before_any_hop": {"r²SCAN": "+2", "HSE06": "+2", "DD-PBE0": "+2", "HISS": "0", "HSE06, relaxed": "+2"}, "those_methods_agree_on_it": false, "levels_with_every_charge_at_the_chosen_site_eV": {"(+2/0)": {"r²SCAN": -0.07, "HSE06": -0.28, "DD-PBE0": -0.62, "HISS": -0.65, "HSE06, relaxed": -0.33}, "(+2/+1)": {"r²SCAN": -0.02, "HSE06": -0.21, "DD-PBE0": -0.55, "HISS": -0.62, "HSE06, relaxed": -0.27}, "(+1/0)": {"r²SCAN": -0.13, "HSE06": -0.35, "DD-PBE0": -0.69, "HISS": -0.68, "HSE06, relaxed": -0.39}}, "correlation_energy_U_there,_the_second_electron's_level_less_the_first's_eV": {"r²SCAN": -0.11, "HSE06": -0.14, "DD-PBE0": -0.14, "HISS": -0.06, "HSE06, relaxed": -0.12}, "notes": ["At charge +1, in r²SCAN, the highest filled level lies over the conduction edge or within 0.6 eV of it, so in a larger cell the band may take its electrons.", "In HISS, the other charge is the stable one after that hop."], "note_on_the_runs": "A run of rough relaxations has up to four, with the time of all and the steps of the longest.", "run_times": ["rough r²SCAN relaxations of a search, in our DFT code, 30 runs (144 to 145 atoms): 57 to 1,446 s each on 4 vCPUs (AMD EPYC, Intel Xeon).", "relaxations with a learned potential, and not DFT, 2 runs (144 atoms): 6 to 7 s each on one shared H100.", "r²SCAN relaxation and single point, in our DFT code, 5 runs (144 to 145 atoms): 116 to 522 s each on 8 vCPUs (AMD EPYC, Intel Xeon).", "single points in HSE06, DD-PBE0, HISS, with the search for lower states, in our DFT code, 5 runs (144 to 145 atoms): 41 to 155 s each on one H100.", "HSE06 relaxation and single point, in our DFT code, 5 runs (144 to 145 atoms): 22 to 78 s each on one H100.", "the molecule O₂ in each method, in our DFT code (2 atoms): 82 s on one H200.", "r²SCAN force constants by finite differences, in our DFT code (145 atoms): 187 s on 8 vCPUs (AMD EPYC).", "single points in r²SCAN, HSE06, DD-PBE0, HISS, with the search for lower states, in our DFT code (145 atoms): 113 s on one H100.", "single points in HSE06, with the search for lower states, in our DFT code (145 atoms): 32 s on one H100."]}